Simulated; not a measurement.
{"formula": "BP", "crystal": "BP", "space_group": "F-43m", "property": "how much a point defect lowers the lattice thermal conductivity", "of": {"defect": "Ge on P's site", "site": "4c (0.25, 0.25, 0.25)", "charge": 0, "unpaired_electrons": 1, "masses_amu": {"Ge": 72.6, "P": 31.0}, "1e20_per_cm3_as_percent_of_the_atoms": 0.12}, "method": {"programs": "VASP 6.6.1, with our own scripts for the relaxations and force constants", "steps": ["The defect's spin and starting structure were taken from a separate search of ours in VASP, among several structures.", "The aim was to relax it in r²SCAN in supercells of 64 and 216 sites, and in HSE06 and PBEsol in 64, and to take its force constants from moving the nearby atoms by ±0.02 Å, for its scattering of phonons. The runs have a cutoff of 420 eV and one k-point, away from Γ, but for r²SCAN's relaxation in the small supercell, which has 4 symmetric ones."], "sites_in_the_supercells": {"small": 64, "large": 216}}, "no_result": "Relaxed in r²SCAN, in the small supercell with 4 symmetric k-points, its highest filled level lies only 0.06 eV below the lowest empty one of that spin. Its vibrations would then mix those levels, which force constants don't describe.", "structure": {"host": {"cell_in_Å": {"r²SCAN": {"a": 4.532}, "HSE06": {"a": 4.516}, "PBEsol": {"a": 4.521}}, "sites_in_r²SCAN": [["B", "4a", 0.0, 0.0, 0.0], ["P", "4c", 0.25, 0.25, 0.25]], "starting_structure": "a measured one from the Crystallography Open Database"}}, "run_times": ["r²SCAN relaxation in VASP (64 atoms): 444 s on 32 vCPUs (Intel Xeon)."]}